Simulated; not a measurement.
{"formula": "NiPt3Sn", "space_group": "Pnma", "property": "Bader charges", "method": {"name": "r²SCAN, with Bader's analysis of the density", "program": "our DFT code", "known_error": "In our tests on over 100 crystals, our DFT code's and VASP's mean charges of an element differed by 0.01 e in the median, and by about 0.3 e at most, in perchlorates, where our DFT code's match a calculation with all the electrons."}, "notes": ["Sites are numbered by element in the order of the structure's list, and are given only where an element's atoms differ by 0.05 e or more.", "A Bader charge is not an oxidation state: in a salt it's usually smaller, and in an alloy it also counts how the atoms share the space.", "Our own script averages the atoms' charges, and gives any maximum of the density on a bond between two like atoms of a non-metal or metalloid to those atoms.", "Electrons between the atoms, as in an electride, count as an atom's unless the density has a maximum there.", "The values leave out spin–orbit coupling.", "The remaining notes are on the crystal's structure and ground state.", "r²SCAN can give a metal moments that are too large, or that the real one lacks, and can choose the wrong order."], "caution": "The crystal's structure or ground state is in some doubt; see the notes after the results.", "structure": {"cell": {"a": 5.59, "b": 3.972, "c": 13.859}, "sites": [["Ni", "4c", 0.1227, 0.25, 0.0482], ["Pt", "4c", 0.093, 0.25, 0.8608], ["Pt", "4c", 0.1527, 0.25, 0.4575], ["Pt", "4c", 0.168, 0.25, 0.2411], ["Sn", "4c", 0.0868, 0.25, 0.6483]], "relaxed_in": "r²SCAN", "starting_structure": "a calculated one from the Alexandria database"}, "values": {"mean_charges_e": {"Ni": 0.42, "Pt": -0.53, "Sn": 1.16}, "charges_of_unlike_sites_e": {"Pt1": -0.49, "Pt2": -0.57, "Pt3": -0.53}, "mean_basin_volumes_Å3": {"Ni": 10.4, "Pt": 17.6, "Sn": 13.7}}, "ground_state": {"method": "r²SCAN", "program": "our DFT code", "energy_above_hull_meV_per_atom": 41, "magnetic_order": "ferromagnetic", "kind_of_order_is_decided_in_this_method": false}, "notes_on_the_results": {"notes": ["The remaining notes are on the crystal's structure and ground state.", "The magnetic order is undecided, since the lowest states are too close to rank with confidence.", "A non-collinear magnetic order, of which none was calculated, is likely to be lower."]}, "run_times": {"this_property": ["Our DFT code, r²SCAN single point with Bader charges (20 atoms, 320 k-points, spin-polarised): 7.4 min on 16 vCPUs (Intel Xeon)."]}}